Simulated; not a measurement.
{"formula": "SrSnO3", "space_group": "Cmcm", "property": "point defect", "of": {"defect": "Sb on Sn's site"}, "method": {"name": "r²SCAN supercell at one k-point, searched from several starting structures in PBEsol, relaxed in VASP, given its energies by single points in our DFT code, corrected for its size, and set against HSE06's band edges", "program": "VASP 6.6.1 for the supercells' structures, with our DFT code for their energies, our DFT code for the band edges and the permittivity, and pydefect 0.10.1 for the correction", "known_error": "Twenty donors' levels were 0.15 eV from measured ones on average, but the seven deeper than 0.1 eV were 0.4 off and the worst 1.4; formation energies were 0.5 eV off for Schottky and Frenkel pairs, nearly all in halides, and a like calculation of neutral oxygen vacancies was 0.8 eV off. All those tests but the oxygen vacancies' had VASP's energies for the supercells, and not our DFT code's. The cells weren't relaxed again in our DFT code, which would usually change the energies only slightly."}, "notes": ["Charges from +1 to −1 were calculated, in a supercell of 50 atoms whose images lie 9.5 Å apart. There, at one mean-value k-point, away from Γ, VASP relaxed eleven defect structures with PBEsol, and then, with r²SCAN, the best at each charge that the defect held. A relaxation stops, often at its first step in the second functional, once it is predicted to gain under 4 meV more in the first or 8 meV in the second, and that gain is counted. One that runs out of steps may have up to 50 meV left. The size correction (after Kumagai and Oba) uses a static permittivity of 11.0 to 13.3 by axis.", "The remaining notes are on the crystal's structure and ground state.", "The gap in r²SCAN is typically 20 to 30% too narrow, by our tests."], "caution": "Some of these results are doubtful; see the notes after them.", "values": {"host_band_gap_eV": 4.13, "stable_charges": [1, 0], "further_charges_may_be_stable": true, "transition_levels": [{"charges": "+1/0", "above_valence_band_eV": null, "below_conduction_band_eV": null}], "formation_energy_with_fermi_level_at_valence_band_top_eV": {"+1": -2.73, "0": null, "-1": 5.36}, "formation_energy_with_fermi_level_in_mid_gap_eV": -0.66, "growth_for_these_energies": {"favours_the_defect": "most", "chemical_potentials_from_elements_at_0_K_eV": {"Sb": -0.28, "Sn": -0.87}, "in_equilibrium_with": ["the phases into which the crystal would decompose, in its place", "solid Sr₃Sn₂O₇ from the Materials Project", "solid Sr₂Sn₃O₈ (structure by analogy)", "solid Sr₂Sb₂O₅ (structure by analogy)", "solid Sr₂Sb₂O₇ from the Materials Project"]}, "unpaired_electrons": {"+1": 0, "0": 1}}, "structure": {"cell": {"a": 3.187, "b": 10.78, "c": 7.706}, "sites": [["Sr", "4c", 0, 0.2562, 0.25], ["Sn", "4a", 0, 0, 0], ["O", "4c", 0, 0.9337, 0.25], ["O", "8f", 0, 0.3748, 0.5489]], "relaxed_in": "r²SCAN", "starting_structure": "a calculated one from the Alexandria database"}, "ground_state": {"method": "r²SCAN", "program": "our DFT code", "energy_above_hull_meV_per_atom": 68, "magnetic_order": "none"}, "notes_on_the_results": {"notes": ["Aligned by the mean electrostatic potential, HSE06's valence-band top lies 0.84 eV below r²SCAN's, and its conduction-band bottom 0.14 eV above r²SCAN's, whose gap is 3.15 eV with the supercell's settings. These values leave out spin–orbit coupling, which hardly changes the ground state's gap. Unless it is said below, a deep level stays put while those edges move, so its depth changes by that edge's shift.", "The formation energies and levels are from single points in our DFT code with r²SCAN, at the same k-point, on the structures that VASP relaxed: the perfect cell's and the defect's at charges of +1, 0 and −1, and also as the trapped electron distorts it. The elements' energies are our DFT code's too, as the chemical potentials are. The structures, the spins, the orbitals that decide which states count and the relaxation that follows a capture are VASP's. So are r²SCAN's own gap and band edges above.", "It isn't known whether the defect can turn negative.", "At a charge of +1, it has 6 O at 1.99 to 2.04 Å, where Sn had 6 O at 2.05 to 2.12 Å. At a charge of 0 the defect has the localised electron. 29% of its orbital is on one Sb, with 54% in all on six O nearby. The Sb's 6 bonds to O, of 1.99 to 2.04 Å, lengthen by between 0.09 and 0.13 Å.", "These energies put the crystal 29 meV per atom above its competing phases of other formulas, which is within the functional's error, so it is taken as level with them, which narrows the chemical potentials' range or fixes them.", "The following capture's numbers are only for information, and aren't settled, since the energy of one of its two charges isn't. At a charge of 0 the defect can capture a hole from the valence-band top, which frees 3.68 eV. The atoms then move, by 1.5 amu^½ Å in mass-weighted distance, and give 1.29 eV to phonons, so the emission peaks at 2.39 eV. Of that relaxation, 0.38 eV is the correction for the cell's size, mostly for the ions' polarisation beyond it. The motion and its forces are only those within the cell. By the forces that set off that motion, the phonons' mean energy is 64 meV, and so the Huang–Rhys factor is 20. That makes the band 0.68 eV wide at half its height in the cold, and 0.74 eV at 300 K. The two states' parabolas cross 1.1 eV up, which is the classical barrier to capture without light. Any error in HSE06's gap passes into these energies.", "At a charge of 0 the electron is loosely trapped. In our tests such ones came out up to 1.1 eV deeper than in HSE06, so that charge's energy and levels aren't settled.", "These numbers aren't settled, and are only for information. With the Fermi level at the valence-band top, the formation energy came out at 0.95 eV at a charge of 0. A localised carrier's energy is from an orbital of the distorted cell without it, and moves with its band edge from r²SCAN to HSE06. Counted from the valence-band top, the runs put the level (+1/0) at 3.68 eV.", "O₂ is taken as no richer than at 1000 K and 1 bar, and all else is at 0 K. With the Fermi level less than 2.73 eV above the valence-band top its energy is below zero, so it would form until it had pushed the Fermi level back.", "Only the nearest neighbours are listed, so longer bonds may be left out. HSE06 often makes so wide a gap too narrow, by a few tenths of an eV or, in the widest, by over 2 eV, so levels may lie further from one edge or both than is given, and one just inside the true gap may be missed. The edges' error also passes into the formation energies of charged states, and of those with a shallow or localised carrier.", "The remaining notes are on the crystal's structure and ground state.", "The crystal lies 68 meV per atom above another structure of this formula, a measured one (COD 9014162) in space group Pnma."]}, "run_times": {"this_property": ["Our DFT code, r²SCAN single point (10 atoms, 80 k-points): 4 s on 4 vCPUs (AMD EPYC).", "Our DFT code, HSE06 single point with band energies (10 atoms, 48 k-points, bands at 1 k-point): 31 s on 16 vCPUs (Intel Xeon).", "Our DFT code, r²SCAN single point with band energies (10 atoms, 144 k-points, bands at 4 k-points): 9 s on 4 vCPUs (Intel Xeon).", "Our DFT code, r²SCAN DFPT Γ-point phonons, permittivity and Born charges with their ground state (10 atoms, 80 k-points, further k-points of its own for the field's response): 31 s on 16 vCPUs (Intel Xeon).", "pydefect, finite-size charge corrections, 16 runs: 1 to 3 s each on 4 vCPUs (AMD EPYC), summing to 31 s.", "Our DFT code, r²SCAN single point, 5 runs (50 atoms, 1 k-point): from 22 s (charged cell) to 39 s (spin-polarised) on 4 vCPUs (Intel Xeon), summing to 2.2 min.", "Our DFT code, r²SCAN single point with band energies (10 atoms, 144 k-points, bands at 15 k-points): 18 s on 4 vCPUs (Intel Xeon).", "Its runs, timed or not, include those on the perfect crystal, and any on an element, but not those behind its hull of competing phases."]}}